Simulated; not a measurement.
{"formula": "Ac4MgCr3O12", "space_group": "P-1", "property": "magnetic ordering temperature, exchange couplings and magnons", "method": {"name": "r²SCAN linear response, with a classical Monte Carlo", "program": "The DFT code and UppASD 6.0.2", "known_error": "On insulators it came within a fifth of the measured ordering temperature for 10 of 16 in our first test, but within a quarter for only 3 of 11 in a second, where it gave 0.5 to 5 times the measured one."}, "notes": ["The spins are turned slightly, with all the electrons free to relax, and the energy is mapped on E = −Σ J e·e over pairs of unit vectors, so a positive J favours parallel spins.", "The response is on a k-mesh of 405 points, with 212 empty bands and a smearing of 0.1 eV.", "The response leaves out the U with which the crystal was relaxed.", "The Curie–Weiss temperature is much rougher than an ordering temperature, and can have the wrong sign where couplings compete.", "An element's sites are numbered as they come in the structure.", "The values leave out spin–orbit coupling.", "The remaining notes are on the crystal's structure and ground state.", "In our tests on oxides, the gap in r²SCAN with a U missed measured ones by 0.5 eV on average, and was about as often too wide as too narrow.", "r²SCAN+U can choose the wrong magnetic order, or give one to a crystal that really has none."], "values": {"curie_temperature_K": null}, "structure": {"cell": {"a": 5.556, "b": 5.562, "c": 7.96, "alpha": 90.17, "beta": 90.25, "gamma": 89.89}, "sites": [["Mg", "1a", 0, 0, 0], ["Cr", "1b", 0, 0, 0.5], ["Cr", "1e", 0.5, 0.5, 0], ["Cr", "1h", 0.5, 0.5, 0.5], ["Ac", "2i", 0.0011, 0.4984, 0.2516], ["Ac", "2i", 0.4975, 0.0001, 0.749], ["O", "2i", 0.0132, 0.9788, 0.7468], ["O", "2i", 0.2257, 0.2763, 0.5045], ["O", "2i", 0.2803, 0.2418, 0.9956], ["O", "2i", 0.242, 0.7197, 0.016], ["O", "2i", 0.2759, 0.7739, 0.4837], ["O", "2i", 0.513, 0.4781, 0.2489]], "relaxed_in": "r²SCAN+U (U = 1 eV on Cr)", "starting_structure": "a guess, made by putting other elements into another crystal's structure, and relaxing or resizing it with learned potentials"}, "ground_state": {"method": "r²SCAN+U", "program": "dft", "energy_above_hull_meV_per_atom": 3, "magnetic_order": "ferrimagnetic"}, "notes_on_the_results": {"notes": ["Since this calculation closes the gap, none of the figures below is given as a value.", "In this calculation it is a metal, although the ground state has a gap, so what follows are a metal's couplings and may be far from the insulator's. Its spins are Cr1 2.86, Cr2 2.07 and Cr3 2.92 μB, with what they induce around them.", "The chief couplings in meV, each with the first atom's number of such neighbours and how their spins lie: Cr1–Cr3 −15.6 (4 at 3.93 Å, opposed); Cr2–Cr3 −13.8 (2 at 3.98 Å, opposed); Cr2–Cr2 +2.0 (4 at 5.56 Å, parallel); Cr3–Cr3 −2.2 (4 at 5.56 Å, parallel); Cr1–Cr2 −0.6 to −0.2 (6 at 5.59 Å, parallel). They are chosen by strength, number and nearness, and the strongest left out is Cr1–Cr1 +0.8 (2 at 7.87 Å, parallel).", "All of one atom's couplings add up to: Cr1 +61.3, Cr2 +32.4, Cr3 +82.6 meV. In such a sum each counts as positive where it favours this order. The model fades them out between 7 and 14 Å, and each sum is of the faded ones, though the chief couplings are given whole. In the model, parallel spins lie 60 meV per spin above this order, with the structure held.", "In the model this order is stable against every small turn, so no spiral, canting or other order lies lower.", "In a classical Monte Carlo (UppASD) it orders at 154 K, against 252 K in mean field. The Curie–Weiss temperature is −260 K. In a ferrimagnet the Curie–Weiss temperature describes only the susceptibility far above the transition, and says little about the transition itself.", "Magnons, by UppASD's linear spin-wave theory without anisotropy: their band is 58 meV wide, and the stiffness D of ħω = Dq² is 462 meV Å², the geometric mean of three principal values that run from 370 to 520. That is an exchange stiffness A of 1.5 pJ/m. The higher magnons would be broadened by the electrons' spin flips."]}, "run_times": {"this_property": ["r²SCAN single point (20 atoms, 64 k-points, spin-polarised, light settings): 13 s on 16 vCPUs (AMD EPYC).", "r²SCAN single point with exchange couplings (20 atoms, 405 k-points, spin-polarised): 92 min on 32 vCPUs (Intel Xeon).", "UppASD, classical Heisenberg Monte Carlo temperature scan with the model's ground state and spin waves (3 spins and 201 couplings per cell, supercells of some thousands of spins): 31 s on 16 vCPUs (Intel Xeon).", "Together these used 50 vCPU-hours."]}}